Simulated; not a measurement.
{"material": "amorphous MgAl₂O₄", "defect": "electrons trapped by the film itself, singly and as a closed-shell pair", "method": "These results are calculated by density functional theory, in the hybrid HSE06 unless a key names another functional. The film is modelled by 6 periodic cells, with no surface, which were chosen from 8 for a low energy and a wide gap. First the learned potential PET-MAD-S 1.6 quenched them from the melt at about 60 K/ps, with springs to keep hot anions from pairing. r²SCAN then aged each by keeping whichever of over 100 local disturbances lowered it, and r²SCAN+rVV10 relaxed it to zero stress. Plain r²SCAN then relaxed its atoms once more. Each site is one cell, with the deepest trap that was found in it at each charge. A pair can lie elsewhere than a single carrier, or switch several bonds, so U needn't be one trap's. Our plane-wave PAW DFT code relaxed each charge at fixed volume and spin, first in r²SCAN (500 eV) from distorted starts and from the neighbouring charges' structures, and then in HSE06 (450 eV) from the best of those, at the k-point (¼, ¼, ¼), with Γ too for the band edges. Spin–orbit coupling and zero-point motion are left out. Charged cells have Kumagai and Oba's correction, and vertical levels that of Gake et al., both in our own code, with the film's dielectric constants from perturbation theory in r²SCAN, at Γ in one to three of its cells.", "known_error": "In our tests, mostly on vacancies, H and main-group guests in oxides and nitrides, a site's thermodynamic level in HSE06 moved by 0.05 eV in VASP at the same structures (root mean square), by 0.2 in a cell four times as large, and by 0.2 with 60% more starts, which moved a mean of six sites by 0.1. Most hardly moved, and a few by 1 eV or more. Those starts moved HSE06's vertical levels by 0.4 eV, and formation energies in both HSE06 and r²SCAN by 0.2, apart from two sites in Si₃N₄. Where we compared them, HSE06's gaps of such cells lay from about 1.5 eV under measured ones (SiO₂ and AlN) to about 1 over (Nb₂O₅), so whether a level near an edge is in a real film's gap isn't settled.", "check_against_measurements": "In HSE06, eleven vertical levels in amorphous oxides were 0.9 eV from measured absorption, photoemission and detrapping energies (root mean square), which misses our bar of 0.6, though an absorption also has the attraction that these leave out. The error in a change was 1.2 eV, against 2.1 for predicting none. HSE06's thermodynamic levels in two silicate glasses failed against redox potentials in melts: under 80% of pairs were in order, and changes were worse than predicting none. A melt compensates each charge and these cells don't, and the errors follow the defect's charge, by about 1 eV for each unit.", "definitions": "A level is the Fermi level at which two relaxed charges are equal in energy, whatever barrier lies between them. A vertical level keeps the atoms of its first charge, and has no attraction between electron and hole. Each method's edges are its own highest filled and lowest empty levels of the same cell with nothing added. They can be tail states, and they and the film's own traps can lie on the miscoordinated atoms that a fast quench leaves. U is the level at which a charge gains an electron less that at which it loses one. A carrier counts as spread if under about half of it lies in a sphere of 15 atoms' volume. So small a cell can't hold a shallow, hydrogen-like state. A state with no unpaired electron is spin-restricted. Each method has its own state of each charge, which is the lowest that it found, except that one with a spread carrier has to be 0.7 eV lower to count. Charges that weren't tried can be lower, as the film itself can trap further carriers. A bond is any contact within 0.45 Å of the covalent radii's sum that no third atom bridges at over 80°. An atom's spin or share is that in its Voronoi cell.", "charges_tried": ["0", "−1", "−2"], "site": "2 of 6", "the_host_cells_atoms_by_number_of_bonds_in_r2scan": {"Al": {"4": 19, "5": 10, "6": 1}, "Mg": {"4": 4, "5": 9, "6": 2}, "O": {"3": 37, "4": 21, "5": 2}}, "structure_before_relaxing_made_from_the_r2scan_host": {"lattice_angstrom": [[10.56, -0.087, -0.079], [-0.087, 10.398, -0.064], [-0.079, -0.064, 10.537]], "positions_angstrom": {"Al1": [5.94, 4.64, 3.95], "Al2": [5.95, 8.76, 10.22], "Al3": [5.32, 10.09, 2.38], "Al4": [1.57, 4.06, 5.1], "Al5": [8.89, 0.0, 6.68], "Al6": [9.71, 3.0, 6.85], "Al7": [7.87, 10.24, 4.1], "Al8": [3.29, 1.62, 6.0], "Al9": [7.21, 6.09, 9.44], "Al10": [3.18, 3.06, 10.16], "Al11": [3.85, 9.22, 8.39], "Al12": [7.29, 5.31, 6.71], "Al13": [7.19, 7.39, 4.43], "Al14": [5.62, 9.8, 5.71], "Al15": [7.66, 0.69, 9.35], "Al16": [1.58, 4.3, 8.34], "Al17": [3.23, 5.03, 2.87], "Al18": [1.91, 7.24, 1.39], "Al19": [8.94, 4.17, 0.92], "Al20": [9.5, 0.74, 1.58], "Al21": [7.02, 2.3, 2.41], "Al22": [2.99, 9.63, 4.07], "Al23": [2.11, 7.1, 7.51], "Al24": [0.29, 9.25, 0.01], "Al25": [0.28, 5.65, 2.69], "Al26": [8.62, 8.23, 8.34], "Al27": [1.85, 6.88, 4.58], "Al28": [1.07, 2.92, 1.7], "Al29": [1.96, 0.83, 8.61], "Al30": [5.17, 1.2, 8.77], "Mg31": [10.23, 6.02, 9.62], "Mg32": [6.69, 2.31, 6.57], "Mg33": [3.83, 2.1, 2.9], "Mg34": [4.25, 4.38, 7.03], "Mg35": [10.3, 2.08, 9.4], "Mg36": [4.41, 6.1, 9.24], "Mg37": [8.94, 4.28, 4.41], "Mg38": [4.57, 6.79, 5.51], "Mg39": [6.35, 3.65, 9.91], "Mg40": [0.56, 1.37, 4.51], "Mg41": [9.75, 6.82, 6.17], "Mg42": [5.39, 6.77, 1.65], "Mg43": [0.98, 9.42, 6.35], "Mg44": [2.75, 0.15, 0.73], "Mg45": [10.33, 8.89, 3.32], "O46": [0.87, 0.31, 9.89], "O47": [1.13, 6.06, 8.43], "O48": [6.85, 2.01, 8.51], "O49": [5.71, 8.7, 1.39], "O50": [0.41, 5.51, 4.59], "O51": [5.92, 5.77, 0.06], "O52": [4.77, 2.57, 9.85], "O53": [8.52, 5.19, 10.15], "O54": [1.61, 4.31, 2.65], "O55": [6.11, 6.34, 3.42], "O56": [0.61, 6.15, 0.96], "O57": [1.29, 9.89, 4.38], "O58": [5.68, 4.97, 5.69], "O59": [5.03, 10.1, 7.43], "O60": [9.62, 1.39, 7.53], "O61": [6.12, 9.73, 3.87], "O62": [10.45, 3.32, 0.46], "O63": [2.68, 2.33, 1.16], "O64": [8.12, 0.9, 2.69], "O65": [4.63, 2.36, 6.94], "O66": [4.52, 8.06, 9.48], "O67": [2.53, 2.45, 4.56], "O68": [10.39, 3.8, 8.21], "O69": [9.96, 8.0, 9.45], "O70": [9.0, 1.08, -0.07], "O71": [9.61, 8.75, 6.77], "O72": [0.25, 1.66, 2.55], "O73": [1.13, 7.42, 6.07], "O74": [-0.03, 3.13, 5.34], "O75": [9.53, 0.26, 4.97], "O76": [7.96, 9.85, 8.13], "O77": [8.36, 6.48, 7.75], "O78": [3.07, 4.66, 9.46], "O79": [8.13, 3.71, 6.42], "O80": [8.14, 6.05, 5.21], "O81": [3.52, 0.34, 9.36], "O82": [7.22, 0.48, 5.85], "O83": [3.3, 7.98, 4.54], "O84": [6.11, 8.03, 5.73], "O85": [5.53, 1.43, 2.25], "O86": [2.94, 5.44, 4.57], "O87": [2.28, 4.03, 6.73], "O88": [1.94, 0.85, 6.87], "O89": [2.26, 8.82, 7.86], "O90": [4.11, 0.25, 5.17], "O91": [1.86, 2.53, 9.07], "O92": [3.5, 10.23, 2.47], "O93": [10.05, 9.51, 1.48], "O94": [7.49, 3.19, 0.99], "O95": [1.05, 7.36, 3.04], "O96": [9.29, 4.79, 2.52], "O97": [6.24, 5.06, 8.22], "O98": [1.91, 8.72, 0.55], "O99": [3.41, 6.4, 1.8], "O100": [7.15, 3.38, 3.81], "O101": [6.13, 0.09, 10.0], "O102": [7.28, 7.84, 9.6], "O103": [3.73, 6.42, 7.29], "O104": [4.6, 3.99, 2.98], "O105": [8.44, 8.5, 3.86]}}, "gap_in_hse06_ev": 5.35, "gap_in_r2scan_ev": 4.29, "levels": [{"charges": "0/−1", "above_valence_edge_in_hse06_ev": 5.27, "below_conduction_edge_in_hse06_ev": 0.08, "above_valence_edge_in_r2scan_ev": 4.37}, {"charges": "−1/−2", "above_valence_edge_in_hse06_ev": 4.96, "below_conduction_edge_in_hse06_ev": 0.39, "above_valence_edge_in_r2scan_ev": 4.22}, {"charges": "0/−2", "above_valence_edge_in_hse06_ev": 5.12, "below_conduction_edge_in_hse06_ev": 0.23, "above_valence_edge_in_r2scan_ev": 4.29}], "vertical_levels": [{"from_charge": "−1", "to_charge": "0", "above_valence_edge_in_hse06_ev": 3.12, "below_conduction_edge_in_hse06_ev": 2.23}, {"from_charge": "−1", "to_charge": "−2", "above_valence_edge_in_hse06_ev": 6.46, "below_conduction_edge_in_hse06_ev": -1.12, "notes_on_hse06": ["Here it lies within the conduction band."]}, {"from_charge": "−2", "to_charge": "−1", "above_valence_edge_in_hse06_ev": 2.52, "below_conduction_edge_in_hse06_ev": 2.83}], "u_by_charge_in_hse06_ev": {"−1": -0.3}, "states_in_hse06": [{"charge": "0", "unpaired_electrons": 0, "lowest_of_the_charges_tried_at_fermi_levels": "below 5.12 eV", "unpaired_electrons_tried_in_either_method": [0], "starts": {"HSE06": 1, "r²SCAN": 2}, "largest_force_ev_per_angstrom": 0.047}, {"charge": "−1", "unpaired_electrons": 1, "carriers": "bound", "correction_included_in_hse06_ev": 0.21, "atoms_with_most_spin": [{"atom": "Al10", "spin": 0.4, "bonds": "O at 1.73, O at 1.82, O at 1.86, O at 1.99 Å"}, {"atom": "Al17", "spin": 0.15, "bonds": "O at 1.74, O at 1.76, O at 1.83, O at 1.83 Å"}], "other_minima": [{"uncorrected_energy_over_this_in_hse06_ev": 0.54, "unpaired_electrons": 1}], "unpaired_electrons_tried_in_either_method": [1], "starts": {"HSE06": 6, "r²SCAN": 12}, "largest_force_ev_per_angstrom": 0.003, "relaxed_positions_of_atoms_that_moved_over_0.15_angstrom": {"Al10": [3.23, 3.25, 10.31], "Al17": [3.2, 4.95, 2.7], "Mg36": [4.54, 6.11, 9.12], "O47": [1.29, 6.01, 8.55], "O52": [4.75, 2.5, 9.99], "O54": [1.52, 4.23, 2.75], "O63": [2.63, 2.13, 1.23], "O78": [3.39, 4.53, 9.03]}}, {"charge": "−2", "unpaired_electrons": 0, "carriers": "bound", "lowest_of_the_charges_tried_at_fermi_levels": "above 5.12 eV", "correction_included_in_hse06_ev": 0.79, "shortest_new_or_shortened_unbridged_contacts_between_the_films_cations": ["Al10–Al17 at 2.55 Å"], "trapped_pairs": [{"what": "a pair of electrons", "mainly_on": [{"atom": "Al17", "share": 0.29, "bonds": "O at 1.78, O at 1.79, O at 1.90, Al at 2.55 Å"}, {"atom": "Al10", "share": 0.28, "bonds": "O at 1.74, O at 1.82, O at 1.86, O at 2.32, Al at 2.55 Å"}]}], "unpaired_electrons_tried_in_either_method": [0], "starts": {"HSE06": 1, "r²SCAN": 23}, "largest_force_ev_per_angstrom": 0.018, "relaxed_positions_of_atoms_that_moved_over_0.15_angstrom": {"Al4": [1.65, 4.06, 4.93], "Al10": [3.28, 3.35, 10.28], "Al16": [1.68, 4.2, 8.25], "Al17": [3.24, 4.73, 1.93], "Al29": [2.05, 0.93, 8.73], "Al30": [5.18, 1.11, 8.94], "Mg34": [4.11, 4.38, 6.91], "Mg36": [4.58, 6.08, 9.06], "O47": [1.29, 5.95, 8.51], "O52": [4.75, 2.47, 9.98], "O63": [2.55, 1.96, 1.35], "O65": [4.66, 2.44, 6.74], "O72": [0.07, 1.71, 2.58], "O78": [3.44, 4.5, 8.88], "O86": [2.94, 5.4, 4.73], "O87": [2.2, 3.8, 6.62], "O91": [1.91, 2.61, 9.24], "O92": [3.55, 10.02, 2.51]}}]}